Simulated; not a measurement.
{"formula": "Au4Al2Sn", "space_group": "R-3m", "property": "Mössbauer parameters", "of": {"nucleus": "119Sn"}, "method": {"name": "r²SCAN", "program": "dft", "known_error": "In our tests its isomer shifts missed 27 measured ones by 0.12 mm/s on average, and its splittings were typically a quarter off, and too large for tin(II)."}, "notes": ["The parameters are for atoms at rest. Velocities are for the γ ray of 23.87 keV.", "The isomer shift is against CaSnO₃ or SnO₂, from the density at the nucleus by a straight line that is fitted to the measured shifts of 27 sites. How well it ranks similar crystals hasn't been tested.", "Spin–orbit coupling is left out, which can move the gradients at and beside Au and Sn. In our tests it moved some heavy elements' by next to nothing, and Bi's in Bi₂Se₃ by over half."], "caution": "Some of these results are doubtful; see the notes after them.", "values": {"sites": {"Sn": {"isomer_shift_mm_per_s": 2.37, "quadrupole_splitting_mm_per_s": null}}}, "structure": {"cell": {"a": 4.356, "c": 49.121}, "sites": [["Au", "3a", 0, 0, 0], ["Au", "3b", 0, 0, 0.5], ["Au", "6c", 0, 0, 0.1289], ["Au", "6c", 0, 0, 0.2359], ["Au", "6c", 0, 0, 0.2957], ["Al", "6c", 0, 0, 0.1842], ["Al", "6c", 0, 0, 0.3505], ["Sn", "6c", 0, 0, 0.4081]], "relaxed_in": "r²SCAN", "starting_structure": "a calculated one from the Alexandria database"}, "ground_state": {"method": "r²SCAN", "program": "dft", "energy_above_hull_meV_per_atom": 63, "magnetic_order": "none"}, "notes_on_the_results": {"notes": ["At Sn the quadrupole splitting comes out as 0.15 mm/s in size. That isn't given as a value, since a coarser mesh of k-points changes it by 0.06 mm/s."]}, "run_times": {"this_property": ["r²SCAN single point with electric field gradients (14 atoms, 968 k-points): 19 s on 16 vCPUs (Intel Xeon).", "r²SCAN single point with electric field gradients (14 atoms, 361 k-points): 42 s on 4 vCPUs (Intel Xeon).", "Together these used 7.9 vCPU-minutes."]}}